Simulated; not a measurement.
{"formula": "LaIr2Ge2", "space_group": "I4/mmm", "property": "Mössbauer parameters", "of": {"nucleus": "193Ir"}, "method": {"name": "r²SCAN", "program": "dft", "known_error": "These runs use's own PAW data, which differ from the ground state's."}, "notes": ["Spin–orbit coupling is left out, which can move the gradients at and beside Ir. In our tests it moved some heavy elements' by next to nothing, and Bi's in Bi₂Se₃ by over half."], "caution": "The crystal's structure or ground state is in some doubt; see the notes after the results.", "values": {"sites": {"Ir": {"isomer_shift_mm_per_s": -0.66, "quadrupole_splitting_mm_per_s": -1.03, "Vzz_1e21_V_per_m2": -6.7, "asymmetry": 0, "Vzz_axis": "along c"}}}, "structure": {"cell": {"a": 4.197, "c": 10.633}, "sites": [["La", "2a", 0, 0, 0], ["Ir", "4d", 0, 0.5, 0.25], ["Ge", "4e", 0, 0, 0.3729]], "relaxed_in": "r²SCAN", "starting_structure": "a calculated one from the Alexandria database"}, "ground_state": {"method": "r²SCAN", "program": "dft", "energy_above_hull_meV_per_atom": 10, "magnetic_order": "none"}, "notes_on_the_results": {"notes": ["The parameters are for atoms at rest. Velocities are for the γ ray of 73 keV. The splitting has the sign of eQVzz, for the ground level's tabulated quadrupole moment Q of +751 mb (Stone, IAEA, INDC(NDS)-0833, 2021).", "By Löwdin's projections in the DFT code, Ir's d orbitals hold 8.06 electrons, and dxy + dx²−y² − (dxz + dyz)/2 − dz² is −0.15, with z along the axis of Vzz. These counts move charge from anions to cations, so they compare only between sites with like neighbours, and to about 0.03 electron. A positive imbalance makes Vzz more positive, but uneven p orbitals, which aren't counted, often outweigh it.", "The isomer shift is against Ir metal, from the density at the nucleus by a straight line that is fitted to the measured shifts of 7 sites. So few sites make the known error itself unsure, and five of them are complex ions, which we calculated in salts of our own choice.", "The remaining notes are on the crystal's structure and ground state.", "The crystal lies 10 meV per atom above another structure of this formula, one from the Materials Project in space group P4/nmm."]}, "run_times": {"this_property": ["r²SCAN single point with electric field gradients (5 atoms, 4,608 k-points): 71 s on 4 vCPUs (Intel Xeon).", "r²SCAN single point with electric field gradients on a coarser k-mesh as a check (5 atoms, 1,944 k-points): 46 s on 4 vCPUs (Intel Xeon).", "r²SCAN single point (5 atoms, 972 k-points): 13 s on 4 vCPUs (AMD EPYC).", "Together these used 8.7 vCPU-minutes."]}}